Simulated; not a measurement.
{"material": "amorphous In₂O₃", "defect": "interstitial Ag", "method": "These results are calculated by density functional theory, in the hybrid HSE06 unless a key names another functional. The film is modelled by 6 periodic cells, with no surface, which were chosen from 8 for a low energy and a wide gap. First the learned potential PET-MAD-S 1.6 quenched them from the melt at about 60 K/ps, with springs to keep hot anions from pairing. r²SCAN then aged each by keeping whichever of over 100 local disturbances lowered it, and r²SCAN+rVV10 relaxed it to zero stress. Plain r²SCAN then relaxed its atoms once more. Each site is a random hollow of a cell. The film only relaxes about the defect, and isn't melted or annealed with it, so an impurity that was there during growth may be bonded otherwise. The search can move the defect by a bond or more, and to another place at each charge. Our plane-wave PAW DFT code relaxed each charge at fixed volume and spin, first in r²SCAN (500 eV) from distorted starts and from the neighbouring charges' structures, and then in HSE06 (450 eV) from the best of those, at the k-point (¼, ¼, ¼), with Γ too for the band edges. Spin–orbit coupling and zero-point motion are left out. Charged cells have Kumagai and Oba's correction, and vertical levels that of Gake et al., both in our own code, with the film's dielectric constants from perturbation theory in r²SCAN, at Γ in one to three of its cells.", "known_error": "In our tests, mostly on vacancies, H and main-group guests in oxides and nitrides, a site's thermodynamic level in HSE06 moved by 0.05 eV in VASP at the same structures (root mean square), by 0.2 in a cell four times as large, and by 0.2 with 60% more starts, which moved a mean of six sites by 0.1. Most hardly moved, and a few by 1 eV or more. Those starts moved HSE06's vertical levels by 0.4 eV, and formation energies in both HSE06 and r²SCAN by 0.2, apart from two sites in Si₃N₄. Where we compared them, HSE06's gaps of such cells lay from about 1.5 eV under measured ones (SiO₂ and AlN) to about 1 over (Nb₂O₅), so whether a level near an edge is in a real film's gap isn't settled.", "check_against_measurements": "In HSE06, eleven vertical levels in amorphous oxides were 0.9 eV from measured absorption, photoemission and detrapping energies (root mean square), which misses our bar of 0.6, though an absorption also has the attraction that these leave out. The error in a change was 1.2 eV, against 2.1 for predicting none. HSE06's thermodynamic levels in two silicate glasses failed against redox potentials in melts: under 80% of pairs were in order, and changes were worse than predicting none. A melt compensates each charge and these cells don't, and the errors follow the defect's charge, by about 1 eV for each unit.", "definitions": "A level is the Fermi level at which two relaxed charges are equal in energy, whatever barrier lies between them. A vertical level keeps the atoms of its first charge, and has no attraction between electron and hole. Each method's edges are its own highest filled and lowest empty levels of the same cell with nothing added. They can be tail states, and they and the film's own traps can lie on the miscoordinated atoms that a fast quench leaves. U is the level at which a charge gains an electron less that at which it loses one. It is given only at sites where every carrier is on or beside the defect, and the spin on the Ag changes in both steps with no bond between anions made or broken, so its mean needn't be the difference of the mean levels. A carrier counts as spread if under about half of it lies in a sphere of 15 atoms' volume. So small a cell can't hold a shallow, hydrogen-like state. A state with no unpaired electron is spin-restricted. Each method has its own state of each charge, which is the lowest that it found, except that one with a spread carrier has to be 0.7 eV lower to count, and one with a carrier trapped elsewhere 0.5 eV. Charges that weren't tried can be lower, as the film itself can trap further carriers. A bond is any contact within 0.45 Å of the covalent radii's sum that no third atom bridges at over 80°. Formation energies have the Fermi level at the method's own valence edge, and exchange atoms with fcc Ag. They leave out what the glass itself gained, where undoing the defect shows a gain. If the Ag held all the change, its formal valence would be the charge. An atom's spin or share is that in its Voronoi cell.", "charges_tried": ["+3", "+2", "+1", "0", "−1"], "site": "6 of 6", "place_angstrom": [4.52, 5.71, 3.27], "the_host_cells_atoms_by_number_of_bonds_in_r2scan": {"In": {"4": 2, "5": 14, "6": 26}, "O": {"3": 18, "4": 45}}, "structure_before_relaxing_made_from_the_r2scan_host": {"lattice_angstrom": [[11.259, -0.035, -0.654], [-0.027, 11.028, 0.091], [-0.638, 0.089, 11.024]], "positions_angstrom": {"In1": [0.72, 10.88, 9.2], "In2": [7.15, 8.45, 10.65], "In3": [4.49, 6.58, 10.65], "In4": [0.12, 1.04, 3.7], "In5": [6.17, 4.48, 4.5], "In6": [6.63, -0.08, 4.91], "In7": [7.61, 6.42, 7.94], "In8": [10.41, 7.83, 2.29], "In9": [1.18, 4.99, 9.66], "In10": [8.27, 10.17, 2.39], "In11": [10.81, 8.02, 9.07], "In12": [3.63, 9.6, 10.62], "In13": [7.71, 7.74, 4.87], "In14": [8.23, 2.53, 2.06], "In15": [1.79, 7.67, 4.61], "In16": [1.99, 6.27, 1.59], "In17": [2.97, 4.67, 5.1], "In18": [6.49, 0.82, 10.46], "In19": [0.87, 2.53, 6.79], "In20": [9.32, 2.75, 8.66], "In21": [5.06, 8.12, 2.64], "In22": [4.71, 7.29, 5.83], "In23": [-0.7, 5.95, 6.53], "In24": [1.87, 10.05, 2.02], "In25": [1.62, 2.41, 0.79], "In26": [3.01, 10.61, 6.04], "In27": [4.08, 4.63, 8.11], "In28": [4.63, 3.55, 1.15], "In29": [5.5, 9.62, 8.06], "In30": [9.04, 2.07, 5.19], "In31": [2.17, 7.76, 7.84], "In32": [10.31, 10.77, -0.1], "In33": [6.56, 4.09, 10.12], "In34": [7.63, 5.96, 1.83], "In35": [10.71, 9.65, 5.24], "In36": [3.25, 1.99, 3.69], "In37": [8.71, 10.1, 7.73], "In38": [10.16, 5.12, -0.29], "In39": [6.27, 1.98, 7.12], "In40": [0.11, 4.35, 3.65], "In41": [3.28, 1.84, 8.97], "In42": [5.28, 0.47, 1.94], "O43": [10.8, 5.76, 1.65], "O44": [1.98, 3.65, 8.28], "O45": [2.46, 2.71, 5.44], "O46": [6.4, 7.57, 1.16], "O47": [0.03, 9.66, 11.04], "O48": [4.36, 3.42, 9.99], "O49": [8.71, 8.06, 8.79], "O50": [2.01, 0.73, 7.52], "O51": [0.33, 6.61, 8.25], "O52": [1.97, 5.71, 3.6], "O53": [1.72, 1.25, 10.27], "O54": [8.78, 3.69, 0.42], "O55": [10.75, 9.52, 7.48], "O56": [9.86, 0.67, 8.89], "O57": [3.73, 7.26, 1.06], "O58": [8.85, 0.79, 0.81], "O59": [7.88, 0.71, 6.55], "O60": [6.47, 7.98, 6.83], "O61": [3.58, 1.78, 1.6], "O62": [7.17, 2.28, 9.05], "O63": [5.83, 5.66, 8.89], "O64": [2.01, 9.12, 9.42], "O65": [6.0, 6.63, 4.13], "O66": [10.35, 10.03, 3.13], "O67": [0.6, 0.63, 1.64], "O68": [1.29, 2.82, 2.88], "O69": [7.2, 10.22, 9.25], "O70": [0.07, 6.41, 10.91], "O71": [4.99, 0.82, 3.92], "O72": [8.54, 7.45, 2.99], "O73": [7.96, 0.91, 3.56], "O74": [4.39, 3.87, 3.46], "O75": [1.46, 9.16, 6.14], "O76": [-1.11, 3.02, 7.43], "O77": [10.92, 0.86, 5.14], "O78": [4.58, 0.19, 9.49], "O79": [11.7, 4.45, 5.03], "O80": [3.84, 8.84, 7.1], "O81": [8.66, 9.43, 5.66], "O82": [3.89, 9.91, 1.58], "O83": [-0.4, 3.61, 10.58], "O84": [6.63, 9.36, 3.66], "O85": [3.76, 8.4, 4.26], "O86": [5.19, 0.07, 6.49], "O87": [10.0, 2.68, 3.29], "O88": [10.95, 7.44, 4.43], "O89": [6.58, 10.27, 0.96], "O90": [7.65, 4.31, 3.07], "O91": [8.5, 6.41, -0.04], "O92": [9.36, 9.09, 0.81], "O93": [2.63, 6.5, 6.2], "O94": [7.21, 3.11, 5.65], "O95": [1.22, 8.18, 2.58], "O96": [2.67, 4.4, 0.62], "O97": [8.54, 6.17, 6.06], "O98": [4.43, 2.69, 7.41], "O99": [2.13, 0.1, 3.97], "O100": [5.13, 8.39, 9.74], "O101": [6.36, 2.08, 1.05], "O102": [3.0, 6.17, 9.16], "O103": [8.54, 4.75, 8.85], "O104": [4.83, 5.14, 6.11], "O105": [6.05, 4.98, 0.72], "Ag106": [4.52, 5.71, 3.27]}}, "gap_in_hse06_ev": 1.91, "gap_in_r2scan_ev": 0.88, "levels": [{"charges": "+3/+2", "above_valence_edge_in_hse06_ev": 0.53, "below_conduction_edge_in_hse06_ev": 1.38, "above_valence_edge_in_r2scan_ev": -0.09}, {"charges": "+2/+1", "above_valence_edge_in_hse06_ev": 0.78, "below_conduction_edge_in_hse06_ev": 1.13, "above_valence_edge_in_r2scan_ev": 0.21}, {"charges": "+1/0", "above_valence_edge_in_hse06_ev": null, "below_conduction_edge_in_hse06_ev": null, "notes_on_hse06": ["Here there is no value, as a carrier is spread over the cell at charge 0."]}, {"charges": "0/−1", "above_valence_edge_in_hse06_ev": null, "below_conduction_edge_in_hse06_ev": null, "notes_on_hse06": ["Here there is no value, as a carrier is spread over the cell at charge 0 and −1."]}], "vertical_levels": [{"from_charge": "+3", "to_charge": "+2", "above_valence_edge_in_hse06_ev": 1.78, "below_conduction_edge_in_hse06_ev": 0.13}, {"from_charge": "+2", "to_charge": "+3", "above_valence_edge_in_hse06_ev": -0.61, "below_conduction_edge_in_hse06_ev": 2.52, "notes_on_hse06": ["Here it lies within the valence band."]}, {"from_charge": "+2", "to_charge": "+1", "above_valence_edge_in_hse06_ev": 2.18, "below_conduction_edge_in_hse06_ev": -0.26, "notes_on_hse06": ["Here it lies within the conduction band."]}, {"from_charge": "+1", "to_charge": "+2", "above_valence_edge_in_hse06_ev": -0.23, "below_conduction_edge_in_hse06_ev": 2.14, "notes_on_hse06": ["Here it lies within the valence band."]}], "u_by_charge_in_hse06_ev": {"+2": 0.25}, "states_in_hse06": [{"charge": "+3", "unpaired_electrons": 0, "carriers": "on or beside the defect", "lowest_of_the_charges_tried_at_fermi_levels": "below 0.53 eV", "formation_energy_in_r2scan_ev": -0.11, "correction_included_in_hse06_ev": 1.83, "bonds_of_the_added_Ag": "O at 1.98, O at 2.00, O at 2.01, O at 2.03 Å", "other_minima": [{"uncorrected_energy_over_this_in_hse06_ev": 0.43, "unpaired_electrons": 2, "carriers": "some trapped elsewhere in the film"}], "unpaired_electrons_tried_in_either_method": [0, 2], "starts": {"HSE06": 2, "r²SCAN": 20}, "largest_force_ev_per_angstrom": 0.03, "relaxed_positions_of_atoms_that_moved_over_0.15_angstrom": {"In3": [4.46, 6.72, 10.84], "In5": [6.49, 4.68, 4.89], "In8": [10.31, 7.81, 2.14], "In10": [8.3, 10.32, 2.39], "In12": [3.71, 9.94, 10.53], "In16": [1.73, 6.2, 1.57], "In17": [2.75, 4.45, 5.59], "In19": [0.73, 2.35, 6.85], "In21": [5.18, 8.32, 2.71], "In22": [4.87, 7.41, 5.9], "In27": [4.34, 5.02, 8.15], "In28": [4.57, 3.37, 0.69], "In30": [8.98, 1.91, 5.2], "In33": [6.65, 4.04, 10.0], "In40": [0.05, 4.17, 3.72], "In41": [3.24, 2.01, 8.71], "O43": [11.09, 5.56, 1.66], "O44": [1.84, 3.63, 8.2], "O45": [2.26, 2.5, 5.46], "O48": [4.52, 3.53, 9.76], "O52": [2.4, 5.71, 3.73], "O54": [8.48, 4.06, 0.64], "O57": [3.72, 6.93, 1.54], "O58": [8.86, 0.97, 0.78], "O59": [7.74, 0.59, 6.54], "O60": [6.59, 8.31, 6.8], "O63": [5.93, 5.92, 9.46], "O72": [8.63, 7.27, 3.1], "O74": [4.43, 4.02, 4.16], "O75": [1.54, 9.03, 6.18], "O78": [4.66, 0.45, 9.36], "O81": [8.84, 9.4, 5.66], "O86": [5.05, 0.19, 6.51], "O88": [11.11, 7.39, 4.31], "O90": [7.65, 4.32, 3.24], "O91": [8.98, 6.71, 0.4], "O92": [9.26, 9.27, 0.82], "O93": [3.14, 6.24, 6.53], "O98": [4.38, 3.12, 7.2], "O100": [5.13, 8.55, 9.84], "O102": [3.03, 6.22, 9.35], "O104": [5.85, 5.6, 6.75], "O105": [5.55, 5.04, 1.39], "Ag106": [4.15, 5.43, 2.8]}}, {"charge": "+2", "unpaired_electrons": 1, "carriers": "on or beside the defect", "lowest_of_the_charges_tried_at_fermi_levels": "above 0.53 eV and below 0.78 eV", "formation_energy_in_r2scan_ev": -0.2, "correction_included_in_hse06_ev": 1.0, "bonds_of_the_added_Ag": "O at 2.09, O at 2.17, O at 2.19, O at 2.27 Å", "atoms_with_most_spin": [{"atom": "Ag106", "spin": 0.42}, {"atom": "O74", "spin": 0.16, "from_the_added_atom_angstrom": 2.1, "bonds": "Ag at 2.09, In at 2.19, In at 2.22, In at 2.30 Å"}, {"atom": "O52", "spin": 0.16, "from_the_added_atom_angstrom": 2.2, "bonds": "In at 2.17, Ag at 2.19, In at 2.23, In at 2.23 Å"}, {"atom": "O57", "spin": 0.14, "from_the_added_atom_angstrom": 2.2, "bonds": "In at 2.11, Ag at 2.17, In at 2.17, In at 2.28 Å"}], "unpaired_electrons_tried_in_either_method": [1], "starts": {"HSE06": 1, "r²SCAN": 20}, "largest_force_ev_per_angstrom": 0.015, "relaxed_positions_of_atoms_that_moved_over_0.15_angstrom": {"In3": [4.46, 6.74, 10.8], "In5": [6.42, 4.63, 4.88], "In8": [10.33, 7.79, 2.16], "In10": [8.31, 10.32, 2.39], "In12": [3.67, 9.93, 10.52], "In16": [1.79, 6.22, 1.59], "In17": [2.72, 4.48, 5.53], "In19": [0.73, 2.37, 6.86], "In21": [5.15, 8.31, 2.67], "In22": [4.86, 7.42, 5.87], "In27": [4.34, 4.97, 8.14], "In28": [4.58, 3.4, 0.69], "In41": [3.25, 1.99, 8.72], "O43": [11.08, 5.62, 1.63], "O45": [2.23, 2.52, 5.44], "O48": [4.52, 3.5, 9.75], "O52": [2.26, 5.67, 3.7], "O54": [8.57, 4.01, 0.63], "O57": [3.73, 7.03, 1.43], "O58": [8.87, 0.95, 0.79], "O59": [7.75, 0.58, 6.54], "O60": [6.58, 8.3, 6.8], "O63": [5.93, 5.92, 9.38], "O72": [8.65, 7.2, 3.09], "O74": [4.41, 3.94, 4.25], "O78": [4.66, 0.43, 9.37], "O81": [8.83, 9.38, 5.64], "O86": [5.06, 0.19, 6.51], "O88": [11.09, 7.4, 4.34], "O90": [7.55, 4.29, 3.2], "O91": [8.91, 6.67, 0.34], "O92": [9.29, 9.24, 0.83], "O93": [3.04, 6.32, 6.41], "O94": [7.28, 3.04, 5.79], "O98": [4.39, 3.07, 7.2], "O100": [5.1, 8.56, 9.83], "O104": [5.78, 5.6, 6.71], "O105": [5.7, 5.05, 1.09], "Ag106": [4.24, 5.42, 2.79]}}, {"charge": "+1", "unpaired_electrons": 0, "carriers": "on or beside the defect", "lowest_of_the_charges_tried_at_fermi_levels": "above 0.78 eV", "formation_energy_in_r2scan_ev": 0.01, "correction_included_in_hse06_ev": 0.38, "bonds_of_the_added_Ag": "O at 2.15, O at 2.29, O at 2.54, In at 2.81 Å", "unpaired_electrons_tried_in_either_method": [0, 2], "starts": {"HSE06": 2, "r²SCAN": 13}, "largest_force_ev_per_angstrom": 0.027, "relaxed_positions_of_atoms_that_moved_over_0.15_angstrom": {"In3": [4.46, 6.72, 10.73], "In5": [6.35, 4.58, 4.83], "In7": [7.48, 6.39, 7.81], "In12": [3.72, 9.89, 10.55], "In16": [1.83, 6.21, 1.62], "In17": [2.66, 4.5, 5.47], "In19": [0.71, 2.39, 6.87], "In21": [5.09, 8.28, 2.65], "In22": [4.84, 7.39, 5.85], "In27": [4.32, 4.88, 8.11], "In28": [4.61, 3.44, 0.71], "In41": [3.24, 1.96, 8.73], "O43": [10.97, 5.72, 1.62], "O45": [2.16, 2.52, 5.42], "O48": [4.48, 3.44, 9.74], "O52": [2.02, 5.63, 3.71], "O57": [3.73, 7.04, 1.32], "O59": [7.75, 0.58, 6.55], "O60": [6.57, 8.26, 6.78], "O61": [3.62, 1.91, 1.68], "O63": [5.89, 5.9, 9.2], "O72": [8.62, 7.29, 3.05], "O74": [4.36, 3.88, 4.3], "O78": [4.65, 0.38, 9.35], "O81": [8.82, 9.39, 5.65], "O86": [5.07, 0.17, 6.49], "O90": [7.49, 4.29, 3.12], "O91": [8.61, 6.44, 0.14], "O93": [2.95, 6.36, 6.33], "O98": [4.38, 2.99, 7.18], "O104": [5.7, 5.56, 6.61], "Ag106": [4.37, 5.36, 2.74]}}, {"charge": "0", "unpaired_electrons": 1, "carriers": "some spread over the cell", "bonds_of_the_added_Ag": "O at 2.16, O at 2.30, O at 2.53, In at 2.81 Å", "atoms_with_most_spin": [{"atom": "In26", "spin": 0.02, "from_the_added_atom_angstrom": 6.3, "bonds": "O at 2.11, O at 2.22, O at 2.23, O at 2.23, O at 2.25 Å"}], "unpaired_electrons_tried_in_either_method": [1], "starts": {"HSE06": 2, "r²SCAN": 17}, "largest_force_ev_per_angstrom": 0.029, "relaxed_positions_of_atoms_that_moved_over_0.15_angstrom": {"In3": [4.46, 6.73, 10.73], "In5": [6.36, 4.59, 4.84], "In7": [7.48, 6.4, 7.82], "In12": [3.66, 9.9, 10.53], "In16": [1.83, 6.21, 1.62], "In17": [2.68, 4.49, 5.46], "In19": [0.71, 2.39, 6.87], "In21": [5.1, 8.28, 2.64], "In22": [4.84, 7.4, 5.85], "In27": [4.32, 4.89, 8.1], "In28": [4.61, 3.43, 0.7], "In41": [3.25, 1.96, 8.73], "O43": [10.98, 5.71, 1.61], "O45": [2.17, 2.51, 5.42], "O48": [4.48, 3.44, 9.74], "O52": [2.03, 5.62, 3.71], "O54": [8.74, 3.8, 0.54], "O57": [3.74, 7.04, 1.31], "O59": [7.76, 0.58, 6.55], "O60": [6.57, 8.28, 6.79], "O61": [3.62, 1.9, 1.68], "O63": [5.89, 5.91, 9.21], "O72": [8.64, 7.24, 3.05], "O74": [4.37, 3.87, 4.3], "O78": [4.65, 0.39, 9.36], "O81": [8.81, 9.38, 5.63], "O86": [5.07, 0.17, 6.49], "O90": [7.48, 4.28, 3.12], "O91": [8.64, 6.48, 0.13], "O93": [2.96, 6.36, 6.32], "O98": [4.38, 2.99, 7.18], "O100": [5.1, 8.55, 9.81], "O104": [5.7, 5.56, 6.62], "Ag106": [4.4, 5.36, 2.73]}}, {"charge": "−1", "unpaired_electrons": 0, "carriers": "some spread over the cell", "bonds_of_the_added_Ag": "O at 2.17, O at 2.31, O at 2.52, In at 2.81 Å", "unpaired_electrons_tried_in_either_method": [0], "starts": {"HSE06": 2, "r²SCAN": 18}, "largest_force_ev_per_angstrom": 0.018, "relaxed_positions_of_atoms_that_moved_over_0.15_angstrom": {"In3": [4.46, 6.74, 10.73], "In5": [6.36, 4.59, 4.85], "In7": [7.48, 6.42, 7.82], "In12": [3.6, 9.92, 10.51], "In16": [1.84, 6.2, 1.62], "In17": [2.69, 4.48, 5.47], "In19": [0.71, 2.39, 6.86], "In21": [5.1, 8.28, 2.64], "In22": [4.84, 7.41, 5.85], "In27": [4.32, 4.9, 8.1], "In28": [4.61, 3.44, 0.7], "In41": [3.24, 1.96, 8.73], "O43": [10.99, 5.71, 1.61], "O45": [2.17, 2.5, 5.42], "O48": [4.48, 3.44, 9.73], "O52": [2.04, 5.62, 3.71], "O53": [1.87, 1.24, 10.27], "O54": [8.71, 3.86, 0.57], "O57": [3.74, 7.05, 1.32], "O59": [7.76, 0.58, 6.55], "O60": [6.57, 8.29, 6.79], "O63": [5.88, 5.92, 9.21], "O72": [8.65, 7.21, 3.04], "O74": [4.38, 3.86, 4.3], "O78": [4.65, 0.39, 9.35], "O81": [8.8, 9.38, 5.61], "O86": [5.07, 0.17, 6.49], "O90": [7.47, 4.28, 3.12], "O91": [8.67, 6.52, 0.12], "O93": [2.96, 6.36, 6.32], "O94": [7.27, 3.03, 5.76], "O98": [4.38, 3.01, 7.18], "O100": [5.08, 8.57, 9.82], "O104": [5.71, 5.57, 6.62], "Ag106": [4.42, 5.36, 2.73]}}]}